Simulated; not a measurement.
{"formula": "EuB6", "space_group": "Pm-3m", "property": "relaxed structure and ground state", "method": {"name": "r²SCAN+D4", "program": "dft", "in_general": "The crystal is relaxed with density functional theory in a plane-wave PAW code, using r²SCAN+D4, with spin. That is r²SCAN, a meta-GGA functional, with the D4 correction for dispersion forces. DFT starts from a learned potential's guess (PET-MAD or PET-OMat) where that lies near the starting structure, and from the starting structure too where the guess goes far. A few collinear magnetic orders are tried wherever a moment survives, and the relaxation keeps the starting symmetry unless such an order lowers it. All this is at 0 K, for perfectly ordered crystals, without zero-point energy, spin–orbit coupling or a Hubbard U. D4 adds an attraction between pairs of atoms, whose strength goes by their elements, their numbers of neighbours and their estimated charges, and a term for triples. For many elements the pairs' strength can change abruptly with the number of neighbours, which put steps of up to 40 meV per atom in the energies of their measured crystals as we scaled the cells. Such steps turned up with Be, Na, Mg, K, Ca, Cr, Mn, Fe, Co, Ni, Rb, Sr, Tc, Ru, Pd, In, Sn, Cs, Ba, Eu, Re, Os, Tl and Pb, though seldom with some of them. Smaller ones, of up to about 7 meV per atom, also turned up with some of the other elements, most often Mo and W.", "caveats": ["r²SCAN puts Eu's filled 4f levels too high, which narrows the gap of a compound of divalent Eu or closes it, and its volume can be 5% too small. It also binds trivalent Eu too weakly, by about 0.6 eV for each Eu atom beyond its usual error, in our test against measurement."]}, "notes": ["r²SCAN puts Eu's filled 4f levels too high, which narrows the gap of a compound of divalent Eu or closes it, and its volume can be 5% too small. It also binds trivalent Eu too weakly, by about 0.6 eV for each Eu atom beyond its usual error, in our test against measurement.", "The dispersion term of r²SCAN+D4 can change abruptly with an atom's number of neighbours. As we scaled measured crystals' cells, this put steps of up to 4 meV per atom in the energies of some with Eu. We didn't check this crystal or its elements' references for such a step. One could make its cell and energy wrong."], "caution": "Some of these results are doubtful; see the notes after them.", "structure": {"cell": {"a": 4.14}, "sites": [["Eu", "1a", 0, 0, 0], ["B", "6f", 0.2014, 0.5, 0.5]], "relaxed_in": "r²SCAN+D4", "starting_structure": "a measured one from the Crystallography Open Database", "before_relaxation": {"space_group": "Pm-3m", "cell": {"a": 4.19}, "sites": [["Eu", "1a", 0, 0, 0], ["B", "6f", 0.2043, 0.5, 0.5]]}}, "values": {"volume_Å3_per_atom": 10.14, "density_g_per_cm3": 5.07, "formation_energy_eV_per_atom": -0.557, "band_gap_eV": 0.0, "magnetic_order": "ferromagnetic", "net_spin_moment_μB_per_formula_unit": 6.84, "largest_atomic_spin_moment_μB": 6.72}, "measured": ["Measured at an unlisted temperature: a = 4.190 Å (Tarascon et al., Solid State Communications, 1981; COD 1008905). The relaxed volume is 3.5% smaller. In the measured cell, the relaxed fractional coordinates put every atom within 0.02 Å of its measured place."], "notes_on_the_results": {"notes": ["Relaxed EuB₆: space group Pm-3m, 7 atoms in the primitive cell, 10.14 Å³ per atom, 5.07 g/cm³", "Neighbours: Eu has 24 B at 3.04 Å. B has 5 B (1 at 1.67 and 4 at 1.75 Å) and 4 Eu at 3.04 Å.", "Formation energy: −0.557 eV per atom, from distorted bcc Eu (space group Cmme, antiferromagnetic in r²SCAN+D4) and α-rhombohedral B (space group R-3m).", "Magnetism: undecided, since the lowest states are too close to rank with confidence. One has opposed spins and no net moment, and the results here are for another, which is ferromagnetic, with a net moment of 6.84 μB per formula unit (μ₀M = 1.124 T). The moments within atomic spheres, whose radii are about 0.4 of each atom's shortest bond and so grow with it, are Eu 6.72 μB.", "This is the lowest state found from four collinear starts. On the structure relaxed from parallel spins, rougher runs with fewer k-points give the states these energies in meV per Eu, by the share of Eu–Eu pairs that are opposed: parallel, 0; 2/3 at 4.14 Å, +0.3; 1/3 at 4.14 Å, +2.5; all at 4.14 Å, +7.3. With the full k-points, and relaxed only where that promised a gain, the best other state lies 3.9 meV per Eu higher.", "Band gap (r²SCAN+D4): none, so it is a metal. Its electrons could fill whole bands, but these overlap the next by at least 0.81 eV. The density of states at the Fermi level, averaged over about 0.1 eV, is 0.26 per eV per atom. Its spin polarisation is 85%, in favour of the majority spin."]}, "run_times": {"this_calculation": ["r²SCAN+D4 single point, 7 runs (spin-polarised): from 3 s (7 atoms, 128 k-points) to 12 s (7 atoms, 1,372 k-points) on 4 vCPUs (AMD EPYC), summing to 55 s.", "r²SCAN+D4 single point (14 atoms, 686 k-points, spin-polarised): 26 s on 16 vCPUs (AMD EPYC).", "r²SCAN+D4 relaxation (7 atoms, 9×9×9 k-mesh, spin-polarised, 4 steps): 12 s on 4 vCPUs (AMD EPYC).", "r²SCAN+D4 single point with band energies (7 atoms, 1,372 k-points, bands at 118 k-points, spin-polarised): 10 s on 4 vCPUs (AMD EPYC).", "Together these used 12 vCPU-minutes."]}}